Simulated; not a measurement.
{"series": "Exchange of hydroxide, oxide or water for C₃H₄O₄, to give Sn(IV) with 1 × malonate, at a net charge of q", "what_changes": "the net charge q, by protons", "about": "These values are gathered from the members' own records, and the series may have further members that aren't given here. A pair of members is compared in the methods that have both. The methods disagree on it if two put it in opposite orders, each by more than any stated margin, and it's otherwise too close to tell if one is within that margin. Signs are counted likewise. A percentage is null where the mean size is within the margin. Agreement between methods doesn't show that they're right.", "quantities": [{"quantity": "log₁₀ K of exchange, with 12 outer waters", "methods_and_checks": ["Single points in def2-TZVPD and SMD water, with any CCSD(T) in a local approximation (DLPNO) and near its basis limit, on B3LYP-D4's structures and vibrations of the lowest forms that a learned potential proposed, at 25 °C. Any CCSD(T) has ωB97M-V's outer waters. All methods share their arrangements, which scatter by about 6 kJ/mol a solute, so small differences between members may be chance. We found too few measured constants of this sort to check it. As a rough guide, this is the check of our binding constants. Against 553 binding constants that were measured, or follow from measured constants, ωB97M-V's values with 12 outer waters were 2.5 powers of ten off on average (50% of their mean size), with a mean error of +1.8."], "members": [{"member": "q = 0", "note": "[Sn(OH)₄(H₂O)₂] + C₃H₄O₄ ⇌ [Sn(C₃H₂O₄)(OH)₂(H₂O)₂] + 2 H₂O.", "ωB97M-V": 6.3, "PBE0-D3(BJ)": 6.8, "r²SCAN-D4": 5.6, "CCSD(T)": 6.8}, {"member": "q = −2", "note": "[Sn(OH)₆]²⁻ + C₃H₄O₄ ⇌ [Sn(C₃H₂O₄)(OH)₄]²⁻ + 2 H₂O.", "ωB97M-V": 10.8, "PBE0-D3(BJ)": 11.1, "r²SCAN-D4": 9.3, "CCSD(T)": 10.9}], "agreement": {"margin": 0.5, "all methods": {"on_each_member's_sign": {"agree": 2, "disagree": 0}, "on_each_pair's_order": {"agree": 1, "disagree": 0}}, "PBE0-D3(BJ) against ωB97M-V": {"on_each_member's_sign": {"agree": 2, "disagree": 0}, "on_each_pair's_order": {"agree": 1, "disagree": 0}, "mean_difference": 0.4, "mean_absolute_difference_as_percent_of_the_mean_size": 4.7, "mean_absolute_difference_in_changes_between_members_as_percent_of_their_mean_size": 4.4}, "r²SCAN-D4 against ωB97M-V": {"on_each_member's_sign": {"agree": 2, "disagree": 0}, "on_each_pair's_order": {"agree": 1, "disagree": 0}, "mean_difference": -1.1, "mean_absolute_difference_as_percent_of_the_mean_size": 12.9, "mean_absolute_difference_in_changes_between_members_as_percent_of_their_mean_size": 17.8}, "CCSD(T) against ωB97M-V": {"on_each_member's_sign": {"agree": 2, "disagree": 0}, "on_each_pair's_order": {"agree": 1, "disagree": 0}, "mean_difference": 0.3, "mean_absolute_difference_as_percent_of_the_mean_size": 3.5, "mean_absolute_difference_in_changes_between_members_as_percent_of_their_mean_size": 8.9}}}, {"quantity": "log₁₀ K of exchange, with no outer waters", "methods_and_checks": ["Single points in def2-TZVPD and SMD water, with any CCSD(T) in a local approximation (DLPNO) and near its basis limit, on B3LYP-D4's structures and vibrations of the lowest forms that a learned potential proposed, at 25 °C. Each species' form was chosen by ωB97M-V, allowing for outer waters, and so needn't be its lowest without them, or in another method. We found too few measured constants of this sort to check it. As a rough guide, this is the check of our binding constants. Against 553 binding constants that were measured, or follow from measured constants, ωB97M-V's values with no outer waters were 9.3 powers of ten off on average (185% of their mean size), with a mean error of +9.3."], "members": [{"member": "q = 0", "note": "[Sn(OH)₄(H₂O)₂] + C₃H₄O₄ ⇌ [Sn(C₃H₂O₄)(OH)₂(H₂O)₂] + 2 H₂O.", "ωB97M-V": 5.8, "PBE0-D3(BJ)": 6.5, "r²SCAN-D4": 6.0, "LC-ωPBE-D3(BJ)": 6.8, "CCSD(T)": 6.3}, {"member": "q = −2", "note": "[Sn(OH)₆]²⁻ + C₃H₄O₄ ⇌ [Sn(C₃H₂O₄)(OH)₄]²⁻ + 2 H₂O.", "ωB97M-V": 16.8, "PBE0-D3(BJ)": 17.6, "r²SCAN-D4": 17.0, "LC-ωPBE-D3(BJ)": 17.8, "CCSD(T)": 17.0}], "agreement": {"margin": 0.5, "all methods": {"on_each_member's_sign": {"agree": 2, "disagree": 0}, "on_each_pair's_order": {"agree": 1, "disagree": 0}}, "PBE0-D3(BJ) against ωB97M-V": {"on_each_member's_sign": {"agree": 2, "disagree": 0}, "on_each_pair's_order": {"agree": 1, "disagree": 0}, "mean_difference": 0.75, "mean_absolute_difference_as_percent_of_the_mean_size": 6.6, "mean_absolute_difference_in_changes_between_members_as_percent_of_their_mean_size": 0.9}, "r²SCAN-D4 against ωB97M-V": {"on_each_member's_sign": {"agree": 2, "disagree": 0}, "on_each_pair's_order": {"agree": 1, "disagree": 0}, "mean_difference": 0.2, "mean_absolute_difference_as_percent_of_the_mean_size": 1.8, "mean_absolute_difference_in_changes_between_members_as_percent_of_their_mean_size": 0.0}, "LC-ωPBE-D3(BJ) against ωB97M-V": {"on_each_member's_sign": {"agree": 2, "disagree": 0}, "on_each_pair's_order": {"agree": 1, "disagree": 0}, "mean_difference": 1.0, "mean_absolute_difference_as_percent_of_the_mean_size": 8.8, "mean_absolute_difference_in_changes_between_members_as_percent_of_their_mean_size": 0.0}, "CCSD(T) against ωB97M-V": {"on_each_member's_sign": {"agree": 2, "disagree": 0}, "on_each_pair's_order": {"agree": 1, "disagree": 0}, "mean_difference": 0.35, "mean_absolute_difference_as_percent_of_the_mean_size": 3.1, "mean_absolute_difference_in_changes_between_members_as_percent_of_their_mean_size": 2.7}}}, {"quantity": "the product's shortest bond from the centre to that ligand, in Å", "methods_and_checks": ["B3LYP-D4 in C-PCM water, with no outer waters. Each species' form was chosen by ωB97M-V, allowing for outer waters, and so needn't be its lowest without them, or in another method."], "members": [{"member": "q = 0", "note": "In [Sn(C₃H₂O₄)(OH)₂(H₂O)₂].", "B3LYP-D4": 2.075}, {"member": "q = −2", "note": "In [Sn(C₃H₂O₄)(OH)₄]²⁻.", "B3LYP-D4": 2.155}]}]}